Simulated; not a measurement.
{"formula": "Mg5HfAu6", "space_group": "Immm", "property": "Bader charges", "method": {"name": "r²SCAN, with Bader's analysis of the density", "program": "our DFT code", "known_error": "In our tests on over 100 crystals, our DFT code's and VASP's mean charges of an element differed by 0.01 e in the median, and by about 0.3 e at most, in perchlorates, where our DFT code's match a calculation with all the electrons."}, "notes": ["Sites are numbered by element in the order of the structure's list, and are given only where an element's atoms differ by 0.05 e or more.", "A Bader charge is not an oxidation state: in a salt it's usually smaller, and in an alloy it also counts how the atoms share the space.", "Our own script averages the atoms' charges, and gives any maximum of the density on a bond between two like atoms of a non-metal or metalloid to those atoms.", "Electrons between the atoms, as in an electride, count as an atom's unless the density has a maximum there.", "The values leave out spin–orbit coupling."], "structure": {"cell": {"a": 4.669, "b": 6.595, "c": 14.016}, "sites": [["Mg", "2a", 0, 0, 0], ["Mg", "4i", 0, 0, 0.3301], ["Mg", "4j", 0.5, 0, 0.167], ["Hf", "2d", 0.5, 0, 0.5], ["Au", "4h", 0, 0.2426, 0.5], ["Au", "8l", 0, 0.2494, 0.1638]], "relaxed_in": "r²SCAN", "starting_structure": "a calculated one from the Alexandria database"}, "values": {"mean_charges_e": {"Mg": 1.62, "Hf": 1.82, "Au": -1.65}, "charges_of_unlike_sites_e": {"Au1": -1.61, "Au2": -1.67}, "mean_basin_volumes_Å3": {"Mg": 5.8, "Hf": 13.2, "Au": 28.9}}, "ground_state": {"method": "r²SCAN", "program": "our DFT code", "energy_above_hull_meV_per_atom": 20, "magnetic_order": "none"}, "notes_on_the_results": {"notes": ["The remaining notes are on the crystal's structure and ground state.", "The crystal's relaxation began in space group C2/m with 12 atoms in the primitive cell, and ended within 0.03 Å of the higher symmetry of space group Immm."]}, "run_times": {"this_property": ["Our DFT code, r²SCAN single point with Bader charges (12 atoms, 432 k-points): 21 s on 16 vCPUs (AMD EPYC)."]}}